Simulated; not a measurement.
{"formula": "Ba6(Te2O6)(TeO3)2Cl4", "space_group": "C2/m", "property": "relaxed structure and formation energy", "method": {"name": "r²SCAN", "program": "dft", "known_error": "On oxides and halides in our tests, it missed measured formation enthalpies by 0.07 eV per atom and volumes by 1% on average. Its competing phases and elements may have used any of our builds. Put on one zero, their energies agreed within 0.13 meV per atom in nine of ten, but about one magnetic run in fifty ended in another state."}, "notes": ["A learned potential took the relaxation's first steps, and DFT finished it. No distortion of lower symmetry was looked for, except any that an order of spins or orbitals brings, so the crystal may be unstable against one.", "The values with spin–orbit coupling rest on a further run, with no atom moved. All the others leave it out.", "The hull is built from a list of measured and predicted phases of these elements, in the same method. Most of those were relaxed by a learned potential and then loosely by DFT, which in a few left the potential's cell as it was.", "A label such as Ba1 counts that element's sites, in the structure's order.", "The formation energy is relative to bcc Ba, trigonal Te, Cl₂ molecules and O₂ molecules.", "Our list of phases has no other structure of this formula, so none was compared.", "The gap in r²SCAN is typically 20 to 30% too narrow, by our tests."], "values": {"formation_energy_eV_per_atom": -2.321, "energy_above_hull_meV_per_atom": 0, "cohesive_energy_eV_per_atom": 4.65, "band_gap_eV": 4.13, "gap_is_direct": false, "least_direct_gap_eV": 4.21, "density_g_per_cm3": 4.95, "volume_Å3_per_atom": 21.52, "magnetic_order": "none", "formation_energy_with_spin_orbit_eV_per_atom": -2.313, "band_gap_with_spin_orbit_eV": 4.11, "least_direct_gap_with_spin_orbit_eV": 4.19, "dimensions_of_bonding": 3, "is_polar": false, "nearest_neighbours_Å": {"Te–O": 1.86, "Ba–O": 2.63, "Ba–Cl": 3.23}, "neighbours": {"Ba1": "5 O (1 at 2.63, 2 at 2.67 and 2 at 2.77 Å) and 3 Cl (1 at 3.23 and 2 at 3.33 Å)", "Ba2": "4 O (2 at 2.68 and 2 at 2.69 Å) and 4 Cl (1 at 3.31 and 3 at 3.37 Å) [BaO₄Cl₄ square antiprism]", "Ba3": "8 O (6 at 2.76 to 2.80 and 2 at 3.15 Å) and 1 Cl at 3.29 Å", "Te1": "3 O (1 at 1.86 and 2 at 1.87 Å) [TeO₃ trigonal pyramid]", "Te2": "4 O (2 at 1.91 and 2 at 2.07 Å)", "Cl1 and Cl2": "4 Ba at 3.23 to 3.37 Å", "O1": "2 Te at 2.07 Å (108° apart) and 2 Ba at 2.77 Å", "O2": "1 Te at 1.86 Å and 3 Ba (1 at 2.63 and 2 at 3.15 Å)", "O3 and O4": "1 Te at 1.87 to 1.91 Å and 3 Ba at 2.67 to 2.80 Å"}, "shortest_distances_of_other_pairs_Å": {"Ba–Te": 3.64}, "lowest_mixture_of_other_formulas": [{"formula": "BaTeO3", "space_group": "P2_1/m", "share_of_atoms": 0.769, "formation_energy_eV_per_atom": -2.097, "structure_is_from": "the Materials Project"}, {"formula": "BaCl2", "space_group": "Fm-3m", "share_of_atoms": 0.231, "formation_energy_eV_per_atom": -2.951, "structure_is_from": "the Materials Project"}], "energy_above_that_mixture_meV_per_atom": -27}, "structure": {"cell": {"a": 17.141, "b": 5.888, "c": 11.465, "beta": 104.69}, "sites": [["Ba", "4i", 0.01, 0, 0.1917], ["Ba", "4i", 0.2595, 0, 0.1959], ["Ba", "4i", 0.3407, 0, 0.6036], ["Te", "4i", 0.1253, 0, 0.5835], ["Te", "4i", 0.3997, 0, 0.9437], ["Cl", "4i", 0.1842, 0, 0.9002], ["Cl", "4i", 0.4624, 0, 0.2901], ["O", "4g", 0, 0.2936, 0], ["O", "4i", 0.099, 0, 0.4156], ["O", "8j", 0.1313, 0.2739, 0.1787], ["O", "8j", 0.2, 0.2371, 0.6067]], "relaxed_in": "r²SCAN", "before_relaxation": {"source": "a guess, made by putting other elements into another crystal's structure, and relaxing or resizing it with learned potentials", "space_group": "C2/m", "cell": {"a": 17.163, "b": 5.887, "c": 11.47, "beta": 104.76}, "sites": [["Ba", "4i", 0.0089, 0, 0.1922], ["Ba", "4i", 0.2593, 0, 0.1957], ["Ba", "4i", 0.3413, 0, 0.6025], ["Te", "4i", 0.1258, 0, 0.5846], ["Te", "4i", 0.3997, 0, 0.9422], ["Cl", "4i", 0.1853, 0, 0.9001], ["Cl", "4i", 0.4613, 0, 0.2882], ["O", "4g", 0, 0.2916, 0], ["O", "4i", 0.0978, 0, 0.4158], ["O", "8j", 0.1314, 0.2725, 0.1806], ["O", "8j", 0.2011, 0.2377, 0.6061]]}}, "notes_on_the_results": {"notes": ["Through its 3 Cl and 5 O, Ba1 shares faces with 2 Ba, edges with 4 Ba and 2 Te, and corners with 3 Ba and 3 Te. Through its 4 Cl and 4 O, Ba2 shares edges with 8 Ba, and corners with 4 Ba and 4 Te. Through its 1 Cl and 8 O, Ba3 shares faces with 2 Ba, edges with 5 Ba and 4 Te, and corners with 3 Ba. Through its 3 O, Te1 shares edges with 3 Ba, and corners with 3 Ba. Through its 4 O, Te2 shares edges with 3 Ba and 1 Te, and corners with 4 Ba.", "The BaCl₂ in the mixture lies 4 meV per atom below its usual form, which is in space group Pnma (COD 1528836).", "The relaxed crystal is itself among the listed phases, one built by analogy with a form of Pb₃Te₂Cl₂O₆.", "No moments survive from a start with parallel spins.", "The band gap is indirect, from the zone-boundary point k = (0.5, 0.5, 0) to a point near k = (0.73, 0, −0.29). The least direct gap lies at a point near k = (0, 0.53, 0). Here k is in the reciprocal axes of the conventional cell."]}, "run_times": {"relaxation_and_ground_state": ["The learned potential PET-MAD, first guess at the structure, which DFT may not use (26 atoms): 11 s on 4 vCPUs (AMD EPYC).", "r²SCAN single point, 2 runs (26 atoms): 16 s (25 k-points, spin-polarised) and 39 s (80 k-points) on 16 vCPUs.", "r²SCAN single point (26 atoms, 15 k-points): 21 s on 4 vCPUs (Intel Xeon).", "r²SCAN relaxation (26 atoms, 25 k-points, 7 steps): 21 s on 16 vCPUs (Intel Xeon).", "r²SCAN single point with band energies, 3 runs (26 atoms, 25 k-points): from 8 s (bands at 10 k-points) to 33 s (bands at 56 k-points) on 16 vCPUs (Intel Xeon), summing to 71 s.", "r²SCAN+SOC single point with band energies (26 atoms, 15 k-points, bands at 12 k-points): 42 s on 16 vCPUs (Intel Xeon).", "Together these used 53 vCPU-minutes."]}}